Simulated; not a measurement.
{"formula": "Zn3Se2S", "space_group": "Cc", "property": "orbital make-up of the electronic states", "method": {"name": "r²SCAN, with Löwdin's projections of the states", "program": "our DFT code", "known_error": "In our tests on 61 crystals, our DFT code and VASP agreed within 0.05 eV on a centre and 1 point on a share nine times in ten, but another choice of orbitals often changes a share by 10 to 60% of itself, and typically moves a centre by 0.1 eV, or by 0.3 for an early metal's d and 0.7 for a metal's p."}, "notes": ["Our DFT code projects the states on free atoms' orbitals, made orthogonal by Löwdin's method, and our own script averages over energy, so counts and shares are approximate.", "A shell's centre is the mean energy of the middle 80% of its filled states, over all its element's atoms, and its marks are the means around their 10% and 90% points. Its count includes its share of the bonds, so a formally empty shell has one too.", "In our tests against measurement (in arXiv:1505.05245 and arXiv:2007.11150), r²SCAN put the d states of Zn and Cd 1.6 to 3.2 eV too high.", "Energies are from the valence-band top, and states are counted down to −17 eV. A shell may have gaps between its marks, so its centre is a mean and needn't be a level. Weight in a distant band can pull a mark far out, and the centre too.", "The shares of the highest filled and the lowest empty state are means over any states that are degenerate with them. Those within 0.3 eV can differ, since a flatter band nearby can outweigh that state.", "These states are calculated without spin–orbit coupling, which would split Se 4p.", "The remaining notes are on the crystal's structure and ground state.", "The gap in r²SCAN is typically 20 to 30% too narrow, by our tests."], "caution": "Some of these results are doubtful; see the notes after them.", "values": {"filled_shells": {"Zn 3d": {"electrons_per_atom": 10.0, "centre_eV": -6.35, "lower_mark_eV": -6.6, "upper_mark_eV": -5.7}, "Se 4p": {"electrons_per_atom": 5.2, "centre_eV": -2.38, "lower_mark_eV": -5.4, "upper_mark_eV": -0.7}, "S 3p": {"electrons_per_atom": 5.2, "centre_eV": -2.93, "lower_mark_eV": -5.9, "upper_mark_eV": -1.1}}, "shares_within_0.3_eV_of_the_valence_band_top_percent": {"Se 4p": 68, "S 3p": 22, "Zn 3d": 8, "the rest": 3}, "shares_within_0.3_eV_of_the_conduction_band_bottom_percent": {"Se 4p": 5, "S 3p": 2, "the rest": 93}, "shares_of_the_highest_filled_state_percent": {"Se 4p": 70, "S 3p": 20, "Zn 3d": 8, "the rest": 2}, "shares_of_the_lowest_empty_state_percent": {"the rest": 100}}, "structure": {"cell": {"a": 6.825, "b": 11.823, "c": 6.822, "beta": 109.44}, "sites": [["Zn", "4a", 0, 0.0775, 0], ["Zn", "4a", 0.0034, 0.2432, 0.513], ["Zn", "4a", 0.0186, 0.4165, 0.0135], ["Se", "4a", 0.3817, 0.084, 0.1335], ["Se", "4a", 0.3826, 0.2521, 0.6334], ["S", "4a", 0.3823, 0.4187, 0.1342]], "relaxed_in": "r²SCAN", "starting_structure": "a calculated one from the Alexandria database"}, "ground_state": {"method": "r²SCAN", "program": "our DFT code", "energy_above_hull_meV_per_atom": 5, "magnetic_order": "none"}, "notes_on_the_results": {"notes": ["The rest of the states lies in shells that aren't named, such as most elements' outer s, or in no orbital, as between the atoms. At the conduction-band bottom it is so large that the named shells are a poor description. Most metals' empty p shells aren't projected on, so their neighbours' counts and shares take in part of that weight."]}, "run_times": {"this_property": ["Our DFT code, r²SCAN single point with density of states (12 atoms, 100 k-points, 900-point k-mesh for the density of states): 56 s on 16 vCPUs (AMD EPYC)."]}}